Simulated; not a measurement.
{"formula": "CsRbGeS3", "space_group": "C2/m", "property": "spin–orbit splittings at the band edges", "method": {"name": "r²SCAN with spin–orbit coupling", "program": "dft", "known_error": "In our tests on 11 semiconductors with no atom heavier than tellurium, r²SCAN's split-off energies were typically 5% under the measured ones (in Carrier and Wei, arXiv:cond-mat/0403409), while its gaps are usually too narrow, and its spin splittings have had only one test against measurement (Sakano et al., arXiv:1205.3005)."}, "notes": ["The bands, and so the gap, were made self-consistent with spin–orbit coupling, with no atom moved.", "The crystal has an inversion, which with time reversal keeps every level twofold, so no band's spins are split.", "Coordinates of k are in the reciprocal axes of the conventional cell.", "The remaining notes are on the crystal's structure and ground state.", "The gap in r²SCAN+rVV10 is typically 20 to 30% too narrow, by our tests."], "values": {"r²SCAN_gap_without_the_coupling_eV": 2.71, "r²SCAN_gap_with_the_coupling_eV": 2.71, "valence_top_at": "Γ", "conduction_bottom_at": "near k = (0.97, 0.01, −0.48)", "valence_spin_splitting_meV": 0, "valence_spin_splitting_coefficient_α_eV_Å": 0, "conduction_spin_splitting_meV": 0, "conduction_spin_splitting_coefficient_α_eV_Å": 0}, "structure": {"cell": {"a": 13.601, "b": 7.005, "c": 9.866, "beta": 126.31}, "sites": [["Cs", "4i", 0.1996, 0, 0.8181], ["Rb", "4i", 0.4198, 0, 0.6424], ["Ge", "4i", 0.1207, 0, 0.1866], ["S", "4g", 0, 0.2394, 0], ["S", "4i", 0.116, 0, 0.401], ["S", "4i", 0.2987, 0, 0.2379]], "relaxed_in": "r²SCAN+rVV10", "starting_structure": "a calculated one, made by putting other elements into a structure from the Materials Project or the Crystallography Open Database and relaxing it with the learned potential PET-OMat"}, "ground_state": {"method": "r²SCAN+rVV10", "program": "dft", "energy_above_hull_meV_per_atom": 0, "magnetic_order": "none"}, "notes_on_the_results": {"notes": ["Without the coupling, neither edge is a threefold level that lies clear of the other bands, so no split-off energy is given."]}, "run_times": {"this_property": ["r²SCAN single point, 2 runs (12 atoms): 16 s (30 k-points) and 26 s (108 k-points) on 4 vCPUs (Intel Xeon).", "r²SCAN single point with band energies (12 atoms, 30 k-points, bands at 62 k-points): 15 s on 16 vCPUs (Intel Xeon).", "r²SCAN single point with band energies (12 atoms, 30 k-points, bands at 10 k-points): 14 s on 4 vCPUs (Intel Xeon).", "r²SCAN+SOC single point with band energies (12 atoms, 30 k-points, with a search for the band edges over many further k-points): 23 s on 16 vCPUs (Intel Xeon).", "Together these used 14 vCPU-minutes."]}}